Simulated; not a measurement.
{"formula": "Hf2ZnAl3", "space_group": "R-3m", "property": "orbital make-up of the electronic states", "method": {"name": "r²SCAN, with Löwdin's projections of the states", "program": "our DFT code", "known_error": "In our tests on 61 crystals, our DFT code and VASP agreed within 0.05 eV on a centre and 1 point on a share nine times in ten, but another choice of orbitals often changes a share by 10 to 60% of itself, and typically moves a centre by 0.1 eV, or by 0.3 for an early metal's d and 0.7 for a metal's p."}, "notes": ["Our DFT code projects the states on free atoms' orbitals, made orthogonal by Löwdin's method, and our own script averages over energy, so counts and shares are approximate.", "A shell's centre is the mean energy of the middle 80% of its filled states, over all its element's atoms, and its marks are the means around their 10% and 90% points. Its count includes its share of the bonds, so a formally empty shell has one too.", "In our tests against measurement (in arXiv:1505.05245 and arXiv:2007.11150), r²SCAN put the d states of Zn and Cd 1.6 to 3.2 eV too high.", "Energies are from the Fermi level, and states are counted down to −17 eV. A shell may have gaps between its marks, so its centre is a mean and needn't be a level. Weight in a distant band can pull a mark far out, and the centre too.", "Densities of states are of both spins, and are converged to about 5%, except beside narrow peaks and in dips. Those at the Fermi level are averaged over about 0.1 eV, so beside a steep edge they take in its tail.", "The rest of the states lies in shells that aren't named, such as most elements' outer s, or in no orbital, as between the atoms. Most metals' empty p shells aren't projected on, so their neighbours' counts and shares take in part of that weight.", "These states are calculated without spin–orbit coupling, which would split Hf 5d."], "values": {"filled_shells": {"Hf 5d": {"electrons_per_atom": 3.3, "centre_eV": -1.81, "lower_mark_eV": -5.4, "upper_mark_eV": -0.3}, "Zn 3d": {"electrons_per_atom": 9.9, "centre_eV": -7.76, "lower_mark_eV": -8.0, "upper_mark_eV": -7.5}, "Al 3p": {"electrons_per_atom": 2.5, "centre_eV": -3.69, "lower_mark_eV": -7.9, "upper_mark_eV": -1.0}}, "states_at_the_fermi_level_per_eV_per_atom": 0.33, "mean_states_per_eV_per_atom_in_ranges_from_the_fermi_level": {"−1.5 to 0 eV": 0.6, "−0.3 to 0 eV": 0.4, "0 to 0.3 eV": 0.39, "0 to 1.5 eV": 0.32}, "shares_at_the_fermi_level_percent": {"Hf 5d": 77, "Al 3p": 12, "Zn 3d": 1, "the rest": 11}, "states_at_the_fermi_level_per_eV_per_atom_of_its_element": {"Hf 5d": 0.77, "Zn 3d": 0.012, "Al 3p": 0.078}}, "structure": {"cell": {"a": 5.26, "c": 12.603}, "sites": [["Hf", "6c", 0, 0, 0.3756], ["Zn", "3a", 0, 0, 0], ["Al", "9d", 0.5, 0, 0.5]], "relaxed_in": "r²SCAN", "starting_structure": "a calculated one from the Materials Project"}, "ground_state": {"method": "r²SCAN", "program": "our DFT code", "energy_above_hull_meV_per_atom": 0, "magnetic_order": "none"}, "notes_on_the_results": {"notes": ["Within 1.5 eV of the Fermi level the density of states, per eV and atom and averaged over about 0.1 eV, is highest (0.82) at −0.50 eV. It stays above half of that from −1.63 to −0.18 eV, which reaches beyond those 1.5 eV. Within 1.5 eV of the Fermi level it is lowest (0.078) at +0.55 eV."]}, "run_times": {"this_property": ["Our DFT code, r²SCAN single point with density of states (6 atoms, 8×8×8 k-mesh, 15×15×15 k-mesh for the density of states): 8 s on 16 vCPUs (AMD EPYC)."]}}